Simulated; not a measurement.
{"formula": "K2GeSe3", "space_group": "P-1", "property": "point defect", "of": {"defect": "Al on Ge's site"}, "method": {"name": "r²SCAN+rVV10 supercell at one k-point, searched from several starting structures in PBEsol, corrected for its size, and set against HSE06's band edges", "program": "VASP 6.6.1, with our DFT code for the band edges and the permittivity, and pydefect 0.10.1 for the correction", "known_error": "Twenty-four acceptors' levels were 0.26 eV from measured ones on average, and mostly too deep, and localised holes were up to 0.8 eV too deep; formation energies were 0.5 eV off for Schottky and Frenkel pairs, nearly all in halides, and a like calculation of neutral oxygen vacancies was 0.8 eV off."}, "notes": ["Charges from +1 to −1 were calculated, in a supercell of 48 atoms whose images lie 11.6 Å apart. There, at one mean-value k-point, away from Γ, VASP relaxed twelve defect structures with PBEsol, and then, with r²SCAN+rVV10, the best at each charge that the defect held. A relaxation stops, often at its first step in the second functional, once it is predicted to gain under 4 meV more in the first or 8 meV in the second, and that gain is counted. One that runs out of steps may have up to 50 meV left. The size correction (after Kumagai and Oba) uses a static permittivity of 6.7 to 8.1 by axis.", "The remaining notes are on the crystal's structure and ground state.", "The gap in r²SCAN+rVV10 is typically 20 to 30% too narrow, by our tests."], "caution": "Some of these results are doubtful; see the notes after them.", "values": {"host_band_gap_eV": 2.67, "stable_charges": [0, -1], "further_charges_may_be_stable": true, "transition_levels": [{"charges": "0/-1", "above_valence_band_eV": 1.22, "below_conduction_band_eV": 1.44, "kind": "hole localised at the defect"}], "formation_energy_with_fermi_level_at_valence_band_top_eV": {"+1": 0.71, "0": 0.54, "-1": 1.76}, "formation_energy_with_fermi_level_in_mid_gap_eV": 0.43, "growth_for_these_energies": {"favours_the_defect": "most", "chemical_potentials_from_elements_at_0_K_eV": {"Al": -2.84, "Ge": -1.13}, "in_equilibrium_with": ["solid K₄GeSe₄ from the Materials Project", "solid KAlSe₂ from the Materials Project", "solid K₂GeSe₄ from the Materials Project"]}, "unpaired_electrons": {"0": 1, "-1": 0}, "capture_of_a_carrier": {"charge_before": 0, "captures": "electron", "zero_phonon_line_eV": 1.44, "relaxation_energy_eV": 0.65, "mean_phonon_energy_meV": 23, "huang_rhys_factor": 28.1, "classical_barrier_to_nonradiative_capture_eV": 0.24, "emission_peak_if_radiative_eV": 0.79, "emission_width_at_300_K_eV": 0.45}}, "structure": {"cell": {"a": 6.811, "b": 7.371, "c": 8.497, "alpha": 74.47, "beta": 72.64, "gamma": 66.77}, "sites": [["K", "2i", 0.1004, 0.2023, 0.1176], ["K", "2i", 0.3563, 0.5368, 0.3146], ["Ge", "2i", 0.3594, 0.0596, 0.6872], ["Se", "2i", 0.1564, 0.3874, 0.716], ["Se", "2i", 0.2761, 0.9552, 0.4705], ["Se", "2i", 0.3708, 0.8132, 0.921]], "relaxed_in": "r²SCAN+rVV10", "starting_structure": "a calculated one from the Materials Project"}, "ground_state": {"method": "r²SCAN+rVV10", "program": "our DFT code", "energy_above_hull_meV_per_atom": 0, "magnetic_order": "none"}, "notes_on_the_results": {"notes": ["Aligned by the mean electrostatic potential, HSE06's valence-band top lies 0.32 eV below r²SCAN+rVV10's, and its conduction-band bottom 0.32 eV above r²SCAN+rVV10's, whose gap is 2.03 eV with the supercell's settings. Unless it is said below, a deep level stays put while those edges move, so its depth changes by that edge's shift.", "At the level (0/−1) the hole is localised on a pair of Se that were 4.00 Å apart. Its energy is taken from the orbital that it empties, in the distorted cell with that orbital filled, since r²SCAN would spread it out, and moves with the valence-band top from r²SCAN to HSE06. It isn't known whether the defect can turn positive, since no starting structure put a second hole into the first one's distortion.", "At a charge of −1, it has 4 Se at 2.32 to 2.50 Å, where Ge had 4 Se at 2.30 to 2.46 Å. At a charge of 0 the defect has the localised hole. It is shared by two Se, which close from 4.00 to 3.60 Å and hold 49% and 37% of its orbital.", "At a charge of +1 it or the atoms near it can rearrange, but the best such structure that was found misses being stable by 0.17 eV where it comes nearest: it has 4 Se at 2.31 to 2.37 Å, where Ge had 4 Se at 2.30 to 2.46 Å, and lies 0.5 Å off the site, and 2 Se atoms have moved 0.8 to 0.9 Å off their sites, and two Se have formed a bond of 2.48 Å.", "At a charge of 0 the defect can capture an electron from the conduction-band bottom, which frees 1.44 eV. The atoms then move, by 4.9 amu^½ Å in mass-weighted distance, and give 0.65 eV to phonons, so the emission peaks at 0.79 eV. Of that relaxation, 0.18 eV is the correction for the cell's size, mostly for the ions' polarisation beyond it. The motion and its forces are only those within the cell. By the forces that set off that motion, the phonons' mean energy is 23 meV, and so the Huang–Rhys factor is 28. That makes the band 0.29 eV wide at half its height in the cold, and 0.45 eV at 300 K. The two states' parabolas cross 0.24 eV up, which is the classical barrier to capture without light. Any error in HSE06's gap passes into these energies. Stiff modes rule the phonons' mean energy, so the Huang–Rhys factor is a lower bound. The electron is taken from its band's edge, though by this method it first traps itself in this crystal, by 0.30 eV, which would lower the zero-phonon line by as much. In our tests in GaN, this method's emission peaks were 0.15 to 0.9 eV too low.", "By this method a hole also traps itself in the perfect crystal, by 0.38 eV, so no more than the rest of its depth binds it to the defect.", "With the Fermi level less than 0.90 eV below the conduction-band bottom its energy is below zero, so it would form until it had pushed the Fermi level back.", "Only the nearest neighbours are listed, so longer bonds may be left out. HSE06 often makes so wide a gap too narrow, by a few tenths of an eV or, in the widest, by over 2 eV, so levels may lie further from one edge or both than is given, and one just inside the true gap may be missed. The edges' error also passes into the formation energies of charged states, and of those with a shallow or localised carrier."]}, "run_times": {"this_property": ["Our DFT code, r²SCAN single point, 2 runs (12 atoms): 11 s (36 k-points) and 33 s (120 k-points) on 4 vCPUs (Intel Xeon 6975P-C).", "Our DFT code, r²SCAN single point with band energies, 2 runs (12 atoms): 13 s (60 k-points, bands at 4 k-points) and 25 s (36 k-points, bands at 106 k-points) on 4 vCPUs.", "Our DFT code, r²SCAN single point with band energies, 2 runs (12 atoms, 36 k-points): 9 s (bands at 45 k-points) and 24 s (bands at 53 k-points) on 16 vCPUs (AMD EPYC).", "Our DFT code, HSE06 single point with band energies (12 atoms, 36 k-points, bands at 3 k-points): 1.9 min on 32 vCPUs (AMD EPYC).", "Our DFT code, r²SCAN DFPT Γ-point phonons, permittivity and Born charges with their ground state (12 atoms, 48 k-points, further k-points of its own for the field's response): 46 s on 16 vCPUs (AMD EPYC).", "pydefect, finite-size charge corrections, 20 runs: 2 to 3 s each on 4 vCPUs (AMD EPYC), summing to 45 s.", "Its runs, timed or not, include those on the perfect crystal, and any on an element, but not those behind its hull of competing phases."]}}